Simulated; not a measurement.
{"formula": "K2SmTbO4", "space_group": "P2/m", "property": "refractive index and optical absorption", "method": {"name": "r²SCAN by independent particles, moved to HSE06's gap, without excitons, local fields, phonons or spin–orbit coupling", "program": "our DFT code", "known_error": "We have no test with 4f electrons held in the core, and in our tests on 54 other crystals with direct gaps over 1.2 eV, it missed the refractive index measured below the gap by 3% on average."}, "notes": ["The 4f electrons of Sm and Tb are held in the core, so every transition from or to them is missing, and the real crystal can absorb light below these onsets.", "The remaining notes are on the crystal's structure and ground state.", "Sm and Tb are calculated as trivalent, with their 4f electrons held in the core, so those moments and levels are left out. Their PAW files are pslibrary's, regenerated with an added f projector that was set by agreement with VASP.", "The gap in r²SCAN is usually too narrow, unless a real 4f level lies inside it."], "structure": {"cell": {"a": 6.094, "b": 3.518, "c": 6.536, "beta": 108.11}, "sites": [["K", "1a", 0, 0, 0], ["K", "1e", 0.5, 0.5, 0], ["Sm", "1f", 0, 0.5, 0.5], ["Tb", "1g", 0.5, 0, 0.5], ["O", "2m", 0.2347, 0, 0.6896], ["O", "2n", 0.2751, 0.5, 0.3118]], "relaxed_in": "r²SCAN", "starting_structure": "a calculated one from the Alexandria database"}, "values": {"refractive_index_at_long_wavelengths": 1.82, "electronic_permittivity": 3.31, "refractive_index_at_589_nm": 1.85, "refractive_index_at_589_nm_by_polarisation": {"perpendicular to the ab plane": 1.79, "along b": 1.88, "along a": 1.88}, "birefringence_at_long_wavelengths": 0.082, "birefringence_at_589_nm": 0.089, "abbe_number": 39, "onset_of_direct_absorption_at_1_per_μm_eV": 5.48, "onset_above_band_gap_eV": 0.15, "onset_of_direct_absorption_at_10_per_μm_eV": 5.68, "direct_absorption_at_589_nm_per_μm": 0, "efficiency_of_an_ideal_solar_cell_0.5_μm_thick_by_direct_absorption_percent": 0.0}, "ground_state": {"method": "r²SCAN", "program": "our DFT code", "energy_above_hull_meV_per_atom": 3, "magnetic_order_without_4f_moments": "none"}, "notes_on_the_results": {"notes": ["Every transition is moved up by 1.04 eV, which makes the least direct gap 5.35 eV, as in HSE06. That is also its band gap, to within 0.02 eV.", "The transition across r²SCAN's least direct gap, at Γ, is weak: its Kane energy 2|p|²/m is 0.04 eV, as a mean over polarisations. That is summed over the 2 transitions within about 0.03 eV of the lowest. The first transition at that point whose mean Kane energy is 1 eV or more lies 0.18 eV higher.", "The polarisations' onsets lie close together: their spread, from where one reaches 1 per μm to where all do, is 0.04 eV.", "Up to 12 eV, the mean ε₂, smoothed by 0.1 eV, has peaks of 2.8 at 6.8 eV, 4.3 at 10.8 eV and 4.1 at 11.5 eV.", "The onsets share the error of HSE06's gap. In our tests on crystals other than halides to which it gave 4 to 6 eV, HSE06 missed 14 measured band gaps by 0.4 eV on average, nearly always too narrow, and 28 edges of absorption by as much, either way.", "The remaining notes are on the crystal's structure and ground state.", "Sm's empty 4f level may really lie below the conduction band, and narrow the gap. Tb's filled 4f level can really lie above the anions' bands, and narrow the gap greatly."]}, "run_times": {"this_property": ["Our DFT code, HSE06 single point with band energies (8 atoms, 48 k-points, bands at 5 k-points): 48 s on 16 vCPUs (Intel Xeon).", "Our DFT code, r²SCAN single point with independent-particle optics (8 atoms, 120 k-points, 60-point k-mesh for the optics, 70 bands, k·p interpolation between the k-points): 43 s on 4 vCPUs (Intel Xeon).", "Our DFT code, r²SCAN single point with independent-particle optics (8 atoms, 120 k-points, 1 k-point for the optics, 26 empty bands): 14 s on 4 vCPUs (Intel Xeon).", "Together these used 17 vCPU-minutes."]}}